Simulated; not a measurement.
{"formula": "Sc2MgGa2", "space_group": "P4/mbm", "property": "core-level shift in X-ray photoemission", "of": {"line": "Mg 2p", "reference": "magnesium, in space group 194"}, "method": {"name": "r²SCAN without spin–orbit coupling, with a core electron lifted to the Fermi level on one atom in a supercell of 40 atoms, and the valence electrons relaxed (ΔSCF). Our own script subtracts the reference crystal's result", "program": "VASP 6.6.1", "known_error": "In our tests on 43 lines of metals it missed the measured shifts by 0.3 eV on average, and Pd's and Pt's in intermetallics were about 0.6 too high."}, "notes": ["A positive shift is a higher binding energy than the reference's. The initial-state part is from the level's depth in the ground state, and the screening part is positive where the hole is screened less well than in the reference. Satellites, vibrations and surfaces are left out.", "The level's depth is from the crystal's own cell, and the screening part from two runs of the supercell with the same settings, with the hole and without. There the hole's atom is a species of its own, and the others may have softer PAW files.", "The reference was calculated at its measured structure."], "values": {"binding_energy_from_the_fermi_level_eV": 48.9, "binding_energy_shift_eV": -0.6, "initial_state_part_eV": -0.85, "screening_part_eV": 0.25, "counted_from": "the Fermi level", "reference_counted_from": "the Fermi level"}, "structure": {"cell": {"a": 7.135, "c": 3.907}, "sites": [["Sc", "4g", 0.1732, 0.6732, 0], ["Mg", "2b", 0, 0, 0.5], ["Ga", "4h", 0.3754, 0.8754, 0.5]], "relaxed_in": "r²SCAN", "starting_structure": "a measured one from the Crystallography Open Database"}, "ground_state": {"method": "r²SCAN", "program": "our DFT code", "energy_above_hull_meV_per_atom": 0, "magnetic_order": "none"}, "run_times": {"this_property": ["VASP, r²SCAN ground state with its core levels, 2 runs: 19 s (2 atoms, 5,733 k-points) and 1.8 min (10 atoms, 448 k-points) on 16 vCPUs (AMD EPYC).", "VASP, r²SCAN ΔSCF core-level binding energy from a ground state and a core-hole run, 2 runs: 2.1 min (36 atoms, 48 k-points) and 3.2 min (40 atoms, 3×3×3 k-mesh) on 16 vCPUs (AMD EPYC).", "Together these used 2.0 vCPU-hours.", "Its runs, timed or not, include those on its reference."]}}